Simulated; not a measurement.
{"formula": "Y2Rh3Zn", "space_group": "R-3m", "property": "orbital make-up of the electronic states", "method": {"name": "r²SCAN, with Löwdin's projections of the states", "program": "our DFT code", "known_error": "In our tests on 61 crystals, our DFT code and VASP agreed within 0.05 eV on a centre and 1 point on a share nine times in ten, but another choice of orbitals often changes a share by 10 to 60% of itself, and typically moves a centre by 0.1 eV, or by 0.3 for an early metal's d and 0.7 for a metal's p."}, "notes": ["Our DFT code projects the states on free atoms' orbitals, made orthogonal by Löwdin's method, and our own script averages over energy, so counts and shares are approximate.", "A shell's centre is the mean energy of the middle 80% of its filled states, over all its element's atoms, and its marks are the means around their 10% and 90% points. Its count includes its share of the bonds, so a formally empty shell has one too.", "In our tests against measurement (in arXiv:1505.05245 and arXiv:2007.11150), r²SCAN put the d states of Zn and Cd 1.6 to 3.2 eV too high.", "Energies are from the Fermi level, and states are counted down to −12 eV, or −17 for Y 4d and Zn 3d. A shell may have gaps between its marks, so its centre is a mean and needn't be a level. Weight in a distant band can pull a mark far out, and the centre too.", "Densities of states are of both spins, and are converged to about 5%, except beside narrow peaks and in dips. Those at the Fermi level are averaged over about 0.1 eV, so beside a steep edge they take in its tail.", "The rest of the states lies in shells that aren't named, such as most elements' outer s, or in no orbital, as between the atoms. Most metals' empty p shells aren't projected on, so their neighbours' counts and shares take in part of that weight.", "The d shell of Y is wide enough to take in part of the neighbours' states, so its weight in the filled states and at the Fermi level can be too high."], "structure": {"cell": {"a": 5.532, "c": 11.954}, "sites": [["Y", "6c", 0, 0, 0.3698], ["Rh", "9d", 0.5, 0, 0.5], ["Zn", "3a", 0, 0, 0]], "relaxed_in": "r²SCAN", "starting_structure": "a guess, made by putting other elements into another crystal's structure, and relaxing or resizing it with learned potentials"}, "values": {"filled_shells": {"Y 4d": {"electrons_per_atom": 2.1, "centre_eV": -2.41, "lower_mark_eV": -4.5, "upper_mark_eV": -0.5}, "Rh 4d": {"electrons_per_atom": 8.5, "centre_eV": -2.29, "lower_mark_eV": -3.9, "upper_mark_eV": -0.7}, "Zn 3d": {"electrons_per_atom": 9.9, "centre_eV": -7.09, "lower_mark_eV": -7.3, "upper_mark_eV": -6.7}}, "states_at_the_fermi_level_per_eV_per_atom": 0.6, "mean_states_per_eV_per_atom_in_ranges_from_the_fermi_level": {"−1.5 to 0 eV": 0.99, "−0.3 to 0 eV": 0.65, "0 to 0.3 eV": 0.43, "0 to 1.5 eV": 0.47}, "shares_at_the_fermi_level_percent": {"Rh 4d": 51, "Y 4d": 26, "Zn 3d": 1, "the rest": 22}, "states_at_the_fermi_level_per_eV_per_atom_of_its_element": {"Y 4d": 0.47, "Rh 4d": 0.62, "Zn 3d": 0.024}}, "ground_state": {"method": "r²SCAN", "program": "our DFT code", "energy_above_hull_meV_per_atom": 0, "magnetic_order": "none"}, "notes_on_the_results": {"notes": ["Within 1.5 eV of the Fermi level the density of states, per eV and atom and averaged over about 0.1 eV, is highest (1.39) at −0.75 eV. Within 1.5 eV of the Fermi level it is lowest (0.33) at +1.20 eV."]}, "run_times": {"this_property": ["Our DFT code, r²SCAN single point with density of states (6 atoms, 8×8×8 k-mesh, 15×15×15 k-mesh for the density of states): 13 s on 16 vCPUs (AMD EPYC)."]}}